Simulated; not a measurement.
{"formula": "Ti2Ni9Sn", "space_group": "P4/mmm", "property": "optical response and colour of a metal", "method": {"name": "r²SCAN", "program": "dft", "known_error": "In our tests on 21 metals, its reflectance near 633 nm missed the measured one by 4 percentage points in the median, but by 19 to 28 in copper, TiN and AuAl₂, and in an earlier test by 38 in VN."}, "notes": ["The spectrum is that of independent particles, without local fields or spin–orbit coupling. The free electrons' damping isn't calculated, but taken as 0.1 eV. The transitions between bands are smeared by 0.1 eV, and their lifetimes, which would smooth peaks and dips, are left out.", "A reflectance is a flat surface's at normal incidence, and the colour is that of its mirror reflection in daylight. They and ε are means over polarisations. The film is free-standing and has that mean ε, and the sunlight is AM1.5G. The sphere is far smaller than the wavelength, and a value for a range is a mean over photon energy.", "The lowest plasmon is taken as the first energy at which ε₁ rises through zero with an ε₂ under 2, or under 5 if that zero is sharp. The strongest peak of energy loss can lie far higher. Over 8 eV ε₁ often grazes zero, so the plasmon can be many eV wide, and another zero could have counted. Its energy hasn't been tested against measurement."], "structure": {"cell": {"a": 3.614, "c": 10.812}, "sites": [["Ti", "2g", 0, 0, 0.3368], ["Ni", "1c", 0.5, 0.5, 0], ["Ni", "2e", 0, 0.5, 0.5], ["Ni", "2h", 0.5, 0.5, 0.3366], ["Ni", "4i", 0, 0.5, 0.1759], ["Sn", "1a", 0, 0, 0]], "relaxed_in": "r²SCAN", "starting_structure": "a calculated one from the Alexandria database"}, "values": {"unscreened_plasma_energy_of_free_electrons_eV": 1.96, "least_unscreened_plasma_energy_over_polarisations_eV": 1.32, "polarisation_of_plasmon_and_onset": "across c", "lowest_plasmon_eV": 14.87, "interband_onset_eV": null, "reflectance_percent": {"450 nm": 63, "550 nm": 64, "633 nm": 67, "650 nm": 68}, "permittivity_at_633_nm": {"ε1": -8.7, "ε2": 35}, "interband_ε2": {"0.5 eV": 17, "0.75 eV": 50, "1 eV": 50, "1.25 eV": 58, "1.5 eV": 60, "2 eV": 33, "3 eV": 18, "5 eV": 7.0}, "plasmonic_quality_−ε1/ε2_at_633_nm": 0.25, "colour_CIELAB": {"L*": 84, "a*": 1, "b*": 1, "C*": 2}, "sunlight_absorbed_by_an_opaque_piece_percent": 35, "daylight_through_a_10_nm_film_percent": 14, "width_of_hyperbolic_range_eV": 0.0, "absorption_of_a_small_sphere_in_water_um2_per_um3": {"400 to 700 nm": 10, "700 to 1350 nm": 2.2}, "mean_interband_ε2_from_800_to_2500_nm": 50}, "ground_state": {"method": "r²SCAN", "program": "dft", "energy_above_hull_meV_per_atom": 4, "magnetic_order": "none"}, "notes_on_the_results": {"notes": ["The free electrons' plasma energy is 1.96 eV (2.2 across c and 1.3 along c). The plasmon is given for light polarised across c, where the crystal conducts best. That polarisation's ε₁ first rises through zero at 0.26 eV, but with an ε₂ of 38 that is too damped to count as a plasmon. The lowest zero that is sharp, or has little loss, is the plasmon at 14.87 eV.", "Up to 8 eV, the mean ε₂ of the transitions between bands has local peaks of 63 at 0.9 eV and 67 at 1.4 eV. For light polarised across c, the ε₂ of the transitions between bands is already over 1 at 0.3 eV, the lowest energy that is looked at, so no onset is given. A clear window, in which it stays under 1 just above the plasmon, is looked for only where the plasmon lies under 5 eV.", "The absorption of a small sphere of it in water has no strong, clear peak between 0.5 and 5 eV, but rises to 77 μm² per μm³ by 5 eV. The sphere's plasmon needs ε₁ near −3.5 and a small ε₂.", "From 1.48 eV to 1.72 eV, ε₁ is negative for one polarisation and positive for another. But to count as hyperbolic it has to be larger in size than ε₂ in both, and no such range is 0.05 eV wide. Within that stretch it comes nearest at 1.58 eV, where ε is 10 + 52i across c and −13 + 62i along c."]}, "run_times": {"this_property": ["r²SCAN single point with independent-particle optics (12 atoms, 432 k-points, 203 bands, k·p interpolation between the k-points): 3.4 min on 4 vCPUs (AMD EPYC)."]}}